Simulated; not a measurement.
{"formula": "Na3FeIn2O6", "space_group": "C2/m", "property": "band gap", "method": {"name": "HSE06, without phonons or spin–orbit coupling", "program": "dft", "known_error": "In our tests on 44 magnetic insulators of 3d metals, HSE06 missed the measured gap, mostly an edge of absorption, by 0.7 eV on average, and was usually too wide."}, "notes": ["Whether the gap is direct is judged in the zone of the magnetic cell, which is twice as large as the crystal's primitive cell and folds its bands.", "Excitations within a partly filled d shell can absorb light far below this gap.", "HSE06 with spin–orbit coupling isn't set up here for magnets.", "Spin–orbit coupling, which is left out, may change this gap.", "The remaining notes are on the crystal's structure and ground state.", "r²SCAN+U can choose the wrong magnetic order, or give one to a crystal that really has none."], "values": {"band_gap_eV": 3.59, "gap_type": "indirect", "least_direct_gap_eV": 3.66, "band_gap_with_spin_orbit_eV": null, "sizes_of_the_largest_moments_within_atomic_spheres_μB": {"Fe": 4.09}}, "structure": {"cell": {"a": 5.499, "b": 9.527, "c": 5.71, "beta": 108.72}, "sites": [["Na", "2a", 0, 0, 0], ["Na", "4g", 0, 0.3357, 0], ["Fe", "2d", 0, 0.5, 0.5], ["In", "4h", 0, 0.1668, 0.5], ["O", "4i", 0.2516, 0, 0.7082], ["O", "8j", 0.2292, 0.3408, 0.7106]], "relaxed_in": "r²SCAN+U (U = 2.5 eV on Fe)", "starting_structure": "a calculated one from the Alexandria database"}, "ground_state": {"method": "r²SCAN+U", "program": "dft", "energy_above_hull_meV_per_atom": 18, "band_gap_eV": 2.63, "magnetic_order": "antiferromagnetic"}, "run_times": {"this_property": ["HSE06 single point with band energies (24 atoms, 32 k-points, bands at 5 k-points, spin-polarised): 2.1 min on 16 vCPUs (Intel Xeon)."]}}